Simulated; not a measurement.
{"formula": "Pd5Au5Al2", "space_group": "C2/m", "property": "Mössbauer parameters", "of": {"nucleus": "197Au"}, "method": {"name": "r²SCAN", "program": "dft", "known_error": "Those of linear gold(I) were 11 to 38% too small, and those of square-planar gold(III) up to 1.9 mm/s off, most of all where the measured one is near zero."}, "notes": ["Spin–orbit coupling is left out, which can move the gradients at and beside Au. In our tests it moved some heavy elements' by next to nothing, and Bi's in Bi₂Se₃ by over half."], "caution": "Some of these results are doubtful; see the notes after them.", "values": {"sites": {"Au1": {"isomer_shift_mm_per_s": null, "quadrupole_splitting_mm_per_s": -1.07, "Vzz_1e21_V_per_m2": -9.76, "asymmetry": 0.45, "Vzz_axis": "at 35° to its shortest bond (to Pd)"}, "Au2": {"isomer_shift_mm_per_s": null, "quadrupole_splitting_mm_per_s": 0.32, "Vzz_1e21_V_per_m2": 2.97, "asymmetry": 0.11, "Vzz_axis": "at 46° to its shortest bond (to Pd)"}, "Au3": {"isomer_shift_mm_per_s": null, "quadrupole_splitting_mm_per_s": 1.05, "Vzz_1e21_V_per_m2": 9.78, "asymmetry": 0.22, "Vzz_axis": "at 51° to its shortest bond (to Al)"}}}, "structure": {"cell": {"a": 12.287, "b": 4.067, "c": 8.572, "beta": 118.02}, "sites": [["Pd", "2a", 0, 0, 0], ["Pd", "4i", 0.0813, 0, 0.741], ["Pd", "4i", 0.2514, 0, 0.2802], ["Au", "2d", 0, 0.5, 0.5], ["Au", "4i", 0.3326, 0, 0.0028], ["Au", "4i", 0.4083, 0, 0.739], ["Al", "4i", 0.1563, 0, 0.5017]], "relaxed_in": "r²SCAN", "starting_structure": "a calculated one from the Alexandria database"}, "ground_state": {"method": "r²SCAN", "program": "dft", "energy_above_hull_meV_per_atom": 70, "magnetic_order": "none"}, "notes_on_the_results": {"notes": ["The parameters are for atoms at rest. Velocities are for the γ ray of 77.3 keV. The splitting has the sign of eQVzz, for the ground level's tabulated quadrupole moment Q of +547 mb (Stone, IAEA, INDC(NDS)-0833, 2021). A site's number counts its element's sites in the structure's order.", "At Au1 the isomer shift comes out as +1.42 mm/s.", "At Au2 the isomer shift comes out as +0.36 mm/s.", "At Au2, a coarser mesh of k-points changes the quadrupole splitting by 0.03 mm/s.", "At Au3 the isomer shift comes out as +1.22 mm/s.", "By Löwdin's projections in the DFT code, Au1's d orbitals hold 9.66 electrons, and dxy + dx²−y² − (dxz + dyz)/2 − dz² is −0.04, with z along the axis of Vzz; Au2's d orbitals hold 9.75 electrons, and dxy + dx²−y² − (dxz + dyz)/2 − dz² is 0.00, with z along the axis of Vzz; Au3's d orbitals hold 9.66 electrons, and dxy + dx²−y² − (dxz + dyz)/2 − dz² is +0.01, with z along the axis of Vzz. These counts move charge from anions to cations, so they compare only between sites with like neighbours, and to about 0.03 electron. A positive imbalance makes Vzz more positive, but uneven p orbitals, which aren't counted, often outweigh it.", "The isomer shift is against a source in Pt, from the density at the nucleus by a straight line that is fitted to the measured shifts of 12 sites. It misses those by nearly a fifth of their range, so the shift isn't given as a value."]}, "run_times": {"this_property": ["r²SCAN single point with electric field gradients (12 atoms, 1,120 k-points): 74 s on 16 vCPUs (Intel Xeon).", "r²SCAN single point with electric field gradients on a coarser k-mesh as a check (12 atoms, 480 k-points): 59 s on 4 vCPUs (Intel Xeon).", "r²SCAN single point (12 atoms, 480 k-points): 25 s on 16 vCPUs (AMD EPYC).", "Together these used 30 vCPU-minutes."]}}